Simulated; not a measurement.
{"formula": "Ba3ZnPtO6", "space_group": "R-3c", "property": "point defect", "of": {"defect": "N on O's site"}, "method": {"name": "HSE06 supercell at one k-point, with the atoms held where r²SCAN left them after a search in PBEsol, and corrected for its size", "program": "VASP 6.6.1, with our DFT code for the band gap and the permittivities, and pydefect 0.10.1 for the correction"}, "notes": ["Charges from +1 to −1 were calculated, in a supercell of 66 atoms whose images lie 10.1 Å apart. There, at one mean-value k-point, away from Γ, VASP relaxed ten defect structures with PBEsol, and then, with r²SCAN, the best at each charge that the defect held. A relaxation stops, often at its first step in the second functional, once it is predicted to gain under 4 meV more in the first or 8 meV in the second, and that gain is counted. One that runs out of steps may have up to 50 meV left. The size correction (after Kumagai and Oba) uses a static permittivity of 15.1 to 15.2 by axis.", "Each charge's spin was chosen at a k-point that splits degenerate levels, and in PBEsol unless another came close there, so a higher one may be the true one. Only the nearest neighbours are listed, so longer bonds may be left out.", "In such a compound of Pt, HSE06's gap may be too wide as well as too narrow, and the levels' depths err with it.", "The remaining notes are on the crystal's structure and ground state.", "In our tests on compounds of Rh, Ir, Pd, Pt or Au with oxygen or a halogen, the gap in r²SCAN was typically 30 to 50% narrower than HSE06's, which may itself be too wide.", "With spin–orbit coupling a gap in r²SCAN is usually too narrow, so it needn't be nearer the real one than the gap without."], "values": {"host_band_gap_eV": 4.31, "stable_charges": [1, 0, -1], "transition_levels": [{"charges": "+1/0", "above_valence_band_eV": 0.68, "below_conduction_band_eV": 3.64}, {"charges": "0/-1", "above_valence_band_eV": 1.8, "below_conduction_band_eV": 2.51}]}, "structure": {"cell": {"a": 10.118, "c": 11.49}, "sites": [["Ba", "18e", 0.3621, 0, 0.25], ["Zn", "6a", 0, 0, 0.25], ["Pt", "6b", 0, 0, 0], ["O", "36f", 0.0161, 0.1619, 0.3856]], "relaxed_in": "r²SCAN", "starting_structure": "a guess, made by putting other elements into another crystal's structure, and relaxing or resizing it with learned potentials"}, "ground_state": {"method": "r²SCAN", "program": "our DFT code", "energy_above_hull_meV_per_atom": 0, "magnetic_order": "none"}, "notes_on_the_results": {"notes": ["VASP then ran HSE06 on three of the defect's structures and on the perfect cell, with the atoms held. Those are the states that were stable in r²SCAN or might become so, and the hybrid hasn't tested any other charge. The valence-band top is the perfect cell's highest level, moved by r²SCAN's step from its k-point to the true top, and the gap of 4.3 eV is HSE06's by our DFT code. These values leave out spin–orbit coupling, which narrows the ground state's gap by 0.10 eV.", "As the Fermi level rises through the gap, the defect's charge goes from +1 to 0, then −1. (+1/0) lies 0.68 eV above the valence-band top and 3.64 eV below the conduction-band bottom. (0/−1) lies 1.80 eV above the valence-band top and 2.51 eV below the conduction-band bottom.", "Counting from the valence-band top, the study from r²SCAN's energies, in the same gap, has (+1/0) at 0.93 eV; (0/−1) at 1.88 eV.", "At a charge of −1, it has 1 Zn at 1.99 Å, 1 Pt at 2.05 Å and 4 Ba at 2.61 to 2.88 Å, where O had 1 Pt at 2.04 Å, 1 Zn at 2.21 Å and 4 Ba at 2.62 to 2.85 Å. At a charge of 0, with one unpaired electron and 77% of the atoms' spin on one N, it has 1 Pt at 1.97 Å, 1 Zn at 2.06 Å and 4 Ba at 2.79 to 2.98 Å, where O had 1 Pt at 2.04 Å, 1 Zn at 2.21 Å and 4 Ba at 2.62 to 2.85 Å. At a charge of +1, with two unpaired electrons and 61% of the atoms' spin on one N, it has 1 Pt at 1.88 Å, 1 Zn at 2.24 Å and 4 Ba at 2.82 to 2.96 Å, where O had 1 Pt at 2.04 Å, 1 Zn at 2.21 Å and 4 Ba at 2.62 to 2.85 Å."], "on_the_method": {"known_error": "Only two deep acceptors' levels were checked, which were 0.06 and 0.13 eV deeper than measured."}}, "run_times": {"this_property": ["Our DFT code, r²SCAN single point (22 atoms, 32 k-points): 15 s on 4 vCPUs (Intel Xeon).", "Our DFT code, HSE06 single point with band energies (22 atoms, 3×3×3 k-mesh, bands at 1 k-point): 57 s on 16 vCPUs (Intel Xeon).", "Our DFT code, r²SCAN single point with band energies (22 atoms, 54 k-points, bands at 4 k-points): 23 s on 4 vCPUs (Intel Xeon).", "Our DFT code, r²SCAN DFPT Γ-point phonons, permittivity and Born charges with their ground state (22 atoms, 32 k-points, further k-points of its own for the field's response): 36 s on 16 vCPUs (AMD EPYC).", "pydefect, finite-size charge corrections, 11 runs: 2 to 3 s each on 4 vCPUs, summing to 26 s.", "Its runs, timed or not, include those on the perfect crystal, and the semilocal search for the defect's structures."]}}